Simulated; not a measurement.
{"formula": "Rb2K4Au2O", "space_group": "I4/mmm", "property": "magnetic ground state among collinear orders", "method": {"name": "r²SCAN", "program": "dft", "known_error": "On metals with no moment on V to Ni or in an f shell in our tests, it told rightly whether a magnet has a net moment or is an antiferromagnet in 4 of 7, gave moments to 7 of 18 that have no magnetic order, and made weak magnets' moments several times too large. Its competing phases and elements may have used any of our builds. Put on one zero, their energies agreed within 0.13 meV per atom in nine of ten, but about one magnetic run in fifty ended in another state."}, "notes": ["The values with spin–orbit coupling rest on a further run, with no atom moved and the spins started along c. All the others leave it out."], "caution": "Some of these results are doubtful; see the notes after them.", "values": {"magnetic_order": "ferromagnetic", "kind_of_order_is_decided_in_this_method": false, "net_moment_μB_per_formula_unit": 0.52, "magnetisation_T": 0.018, "spin_polarisation_at_fermi_level_percent": -8, "with_spin_orbit": {"net_spin_moment_μB_per_formula_unit": 0.49}, "without_it_on_the_same_k_points": {"net_spin_moment_μB_per_formula_unit": 0.46}, "list_of_orders": [{"order": "parallel spins", "energy_meV_per_magnetic_atom": 0}, {"order": "no moments", "energy_meV_per_magnetic_atom": 8.3}]}, "structure": {"cell": {"a": 7.641, "c": 11.245}, "sites": [["Rb", "4e", 0, 0, 0.2379], ["K", "8h", 0.2338, 0.2338, 0], ["Au", "4d", 0, 0.5, 0.25], ["O", "2a", 0, 0, 0]], "relaxed_in": "r²SCAN", "starting_structure": "a calculated one from the Alexandria database"}, "ground_state": {"method": "r²SCAN", "program": "dft", "energy_above_hull_meV_per_atom": 53}, "notes_on_the_results": {"notes": ["By their coarse meshes of k-points, the list's energies can be several meV off.", "The polarisation is averaged over about 0.1 eV, and is negative since it favours the minority spin.", "The magnetic order is undecided, since no order with opposed spins was tried. The values are for parallel spins. The moment lies between the atoms. DFT often gives a metal weak moments that the real one lacks, so this one's may not be real.", "This is the lowest state found from two collinear starts. The list's distances and energies, per Au, are from rougher runs with fewer k-points, on the structure relaxed from parallel spins. With the two compared states relaxed and with the full k-points, the best other state lies 10.2 meV per Au higher. Most of the moment lies outside the spheres of the atoms that count as magnetic, so these energies aren't couplings between those atoms' spins."]}}